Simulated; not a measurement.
{"formula": "RhTe", "space_group": "P2_1/c", "property": "optical response and colour of a metal", "method": {"name": "r²SCAN", "program": "dft", "known_error": "In our tests on 21 metals, its reflectance near 633 nm missed the measured one by 4 percentage points in the median, but by 19 to 28 in copper, TiN and AuAl₂, and in an earlier test by 38 in VN."}, "notes": ["The spectrum is that of independent particles, without local fields or spin–orbit coupling. The free electrons' damping isn't calculated, but taken as 0.1 eV. The transitions between bands are smeared by 0.1 eV, and their lifetimes, which would smooth peaks and dips, are left out.", "A reflectance is a flat surface's at normal incidence, and the colour is that of its mirror reflection in daylight. They and ε are means over polarisations. The film is free-standing and has that mean ε, and the sunlight is AM1.5G. The sphere is far smaller than the wavelength, and a value for a range is a mean over photon energy.", "The lowest plasmon is taken as the first energy at which ε₁ rises through zero with an ε₂ under 2, or under 5 if that zero is sharp. The strongest peak of energy loss can lie far higher. Over 8 eV ε₁ often grazes zero, so the plasmon can be many eV wide, and another zero could have counted. Its energy hasn't been tested against measurement."], "values": {"unscreened_plasma_energy_of_free_electrons_eV": 2.74, "least_unscreened_plasma_energy_over_polarisations_eV": 2.38, "polarisation_of_plasmon_and_onset": "in the direction in which the crystal conducts best", "lowest_plasmon_eV": 19.66, "interband_onset_eV": null, "reflectance_percent": {"450 nm": 52, "550 nm": 52, "633 nm": 55, "650 nm": 55}, "permittivity_at_633_nm": {"ε1": 1.2, "ε2": 23}, "interband_ε2": {"0.5 eV": 28, "0.75 eV": 30, "1 eV": 31, "1.25 eV": 31, "1.5 eV": 27, "2 eV": 22, "3 eV": 12, "5 eV": 7.7}, "colour_CIELAB": {"L*": 78, "a*": 1, "b*": 1, "C*": 2}, "sunlight_absorbed_by_an_opaque_piece_percent": 46, "daylight_through_a_10_nm_film_percent": 23, "width_of_hyperbolic_range_eV": 0.0, "absorption_of_a_small_sphere_in_water_um2_per_um3": {"400 to 700 nm": 15, "700 to 1350 nm": 4.5}, "mean_interband_ε2_from_800_to_2500_nm": 29}, "structure": {"cell": {"a": 4.441, "b": 6.552, "c": 5.81, "beta": 104.79}, "sites": [["Rh", "4e", 0.1531, 0.2061, 0.0512], ["Te", "4e", 0.2699, 0.5695, 0.2441]], "relaxed_in": "r²SCAN", "starting_structure": "a guess, made by putting other elements into another crystal's structure, and relaxing or resizing it with learned potentials"}, "ground_state": {"method": "r²SCAN", "program": "dft", "energy_above_hull_meV_per_atom": 0, "magnetic_order": "none"}, "notes_on_the_results": {"notes": ["The free electrons' plasma energy is 2.74 eV (3.2 nearly perpendicular to the bc plane, 2.6 at 3° from c and 2.4 along b). The plasmon is given for light polarised in the direction in which the crystal conducts best. That polarisation's ε₁ first rises through zero at 0.58 eV, but with an ε₂ of 38 that is too damped to count as a plasmon. The lowest zero that is sharp, or has little loss, is the plasmon at 19.66 eV.", "For light polarised in the direction in which the crystal conducts best, the ε₂ of the transitions between bands is already over 1 at 0.3 eV, the lowest energy that is looked at, so no onset is given. A clear window, in which it stays under 1 just above the plasmon, is looked for only where the plasmon lies under 5 eV.", "At 633 nm, by axis, ε is −4.2 + 25i at 37° from c, 3.0 + 27i along b and 4.9 + 17i at 23° from a. Depending on the polarisation, the reflectance runs from 47 to 60%, a contrast of 13 points.", "The absorption of a small sphere of it in water has no strong, clear peak between 0.5 and 5 eV, but rises to 52 μm² per μm³ by 5 eV. The sphere's plasmon needs ε₁ near −3.5 and a small ε₂.", "From 1.69 eV to 6.81 eV, ε₁ is negative for one polarisation and positive for another, and that is the widest of several such stretches. But to count as hyperbolic it has to be larger in size than ε₂ in both, and no such range is 0.05 eV wide. Within that stretch it comes nearest at 3.96 eV, where ε is −2.4 + 8.4i along b and 3.3 + 10i at 23° from a."]}, "run_times": {"this_property": ["r²SCAN single point with independent-particle optics (8 atoms, 384 k-points, 192-point k-mesh for the optics, 136 bands, k·p interpolation between the k-points): 2.1 min on 4 vCPUs (AMD EPYC)."]}}